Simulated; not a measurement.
{"formula": "Sc6PdAs2S3", "space_group": "C2/m", "property": "optical response and colour of a metal", "method": {"name": "r²SCAN", "program": "dft", "known_error": "In our tests on 21 metals, its reflectance near 633 nm missed the measured one by 4 percentage points in the median, but by 19 to 28 in copper, TiN and AuAl₂, and in an earlier test by 38 in VN."}, "notes": ["The spectrum is that of independent particles, without local fields or spin–orbit coupling. The free electrons' damping isn't calculated, but taken as 0.1 eV. The transitions between bands are smeared by 0.1 eV, and their lifetimes, which would smooth peaks and dips, are left out.", "A reflectance is a flat surface's at normal incidence, and the colour is that of its mirror reflection in daylight. They and ε are means over polarisations. The film is free-standing and has that mean ε, and the sunlight is AM1.5G. The sphere is far smaller than the wavelength, and a value for a range is a mean over photon energy. The dip is the lowest clear local minimum from 390 to 750 nm, and its place is only rough.", "The lowest plasmon is taken as the first energy at which ε₁ rises through zero with an ε₂ under 2, or under 5 if that zero is sharp. The strongest peak of energy loss can lie far higher. Over 8 eV ε₁ often grazes zero, so the plasmon can be many eV wide, and another zero could have counted. Its energy hasn't been tested against measurement."], "values": {"unscreened_plasma_energy_of_free_electrons_eV": 2.64, "least_unscreened_plasma_energy_over_polarisations_eV": 1.97, "polarisation_of_plasmon_and_onset": "in the direction in which the crystal conducts best", "lowest_plasmon_eV": 17.07, "interband_onset_eV": null, "reflectance_percent": {"450 nm": 31, "550 nm": 35, "633 nm": 35, "650 nm": 35}, "permittivity_at_633_nm": {"ε1": 2.3, "ε2": 8.4}, "dip_in_reflectance": {"wavelength_nm": 400, "reflectance_percent": 30}, "interband_ε2": {"0.5 eV": 50, "0.75 eV": 33, "1 eV": 24, "1.25 eV": 17, "1.5 eV": 11, "2 eV": 8.4, "3 eV": 7.1, "5 eV": 8.5}, "colour_CIELAB": {"L*": 65, "a*": -2, "b*": 4, "C*": 4}, "sunlight_absorbed_by_an_opaque_piece_percent": 54, "daylight_through_a_10_nm_film_percent": 46, "width_of_hyperbolic_range_eV": 0.0, "absorption_of_a_small_sphere_in_water_um2_per_um3": {"400 to 700 nm": 19, "700 to 1350 nm": 11}, "mean_interband_ε2_from_800_to_2500_nm": 26}, "structure": {"cell": {"a": 16.536, "b": 3.747, "c": 7.616, "beta": 104.6}, "sites": [["Sc", "4i", 0.168, 0, 0.5819], ["Sc", "4i", 0.1693, 0, 0.0802], ["Sc", "4i", 0.4966, 0, 0.2542], ["Pd", "2a", 0, 0, 0], ["As", "4i", 0.336, 0, 0.6716], ["S", "2c", 0, 0, 0.5], ["S", "4i", 0.3314, 0, 0.1686]], "relaxed_in": "r²SCAN", "starting_structure": "a calculated one from the Alexandria database"}, "ground_state": {"method": "r²SCAN", "program": "dft", "energy_above_hull_meV_per_atom": 71, "magnetic_order": "none"}, "notes_on_the_results": {"notes": ["The free electrons' plasma energy is 2.64 eV (3.2 along b, 2.6 nearly perpendicular to the ab plane and 2.0 at 6° from a). The plasmon is given for light polarised in the direction in which the crystal conducts best. That polarisation's ε₁ first rises through zero at 1.68 eV, but with an ε₂ of 7.8 that is too damped to count as a plasmon. The lowest zero that is sharp, or has little loss, is the plasmon at 17.07 eV.", "Up to 8 eV, the mean ε₂ of the transitions between bands has a local peak of 8.7 at 4.9 eV. For light polarised in the direction in which the crystal conducts best, the ε₂ of the transitions between bands is already over 1 at 0.3 eV, the lowest energy that is looked at, so no onset is given. A clear window, in which it stays under 1 just above the plasmon, is looked for only where the plasmon lies under 5 eV.", "At 633 nm, by axis, ε is 0.09 + 8.9i nearly perpendicular to the bc plane, 3.2 + 7.5i at 6° from c and 3.7 + 8.9i along b. Depending on the polarisation, the reflectance runs from 30 to 40%, a contrast of 10 points.", "The absorption of a small sphere of it in water has no strong, clear peak between 0.5 and 5 eV, but rises to 46 μm² per μm³ by 5 eV. The sphere's plasmon needs ε₁ near −3.5 and a small ε₂.", "From 5.73 eV to 6.49 eV, ε₁ is negative for one polarisation and positive for another, and that is the widest of several such stretches. But to count as hyperbolic it has to be larger in size than ε₂ in both, and no such range is 0.05 eV wide. Within that stretch it comes nearest at 6.10 eV, where ε is −0.88 + 7.9i at 44° from c and 0.76 + 6.8i at 30° from a."]}, "run_times": {"this_property": ["r²SCAN single point with independent-particle optics (12 atoms, 288 k-points, 169 bands, k·p interpolation between the k-points): 63 s on 16 vCPUs (AMD EPYC)."]}}